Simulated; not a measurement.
{"formula": "MgCoSn", "space_group": "P4/nmm", "property": "magnetocrystalline anisotropy and orbital moments", "method": {"name": "r²SCAN with spin–orbit coupling, in the projected form, by second variation, summed by tetrahedra", "program": "dft", "known_error": "On 20 ferromagnetic metals in our tests, given their measured structures and orders, it had the measured easy direction for 16 and the anisotropy constant within a factor of two for 10, but another order can reverse its sign. r²SCAN has no unique form for spins that can tilt. On 60 random magnets with small cells, in the DFT code but with smearing, older PAW data and coarser k-meshes, the spin–orbit part in its multicollinear form, which we trust less, differed from the projected form's by a median of 21%, and had the other sign for 6. In the projected form, second variation came within 10% of self-consistent runs for 56 of the 58 of those that had both."}, "notes": ["In the calculated order, spins are opposed in half of the Co–Co pairs at 3.00 Å and in all at 4.24 Å. The real crystal's pattern can be another.", "The anisotropy is for 0 K, and includes the dipolar energy. We haven't tested the orbital moments against measurements.", "The remaining notes are on the crystal's structure and ground state.", "r²SCAN puts the magnetic metals Cr, Fe and Co too low in energy beside many of their compounds, so one that has been made can seem unstable, most of all where that element is among its competing phases. r²SCAN puts grey tin, the reference for Sn, about 0.1 eV per atom too far below white tin, the metal (against the real difference in Mehl et al., arXiv:2010.07168). So a metal's formation energy can be about 0.1 eV too high for each Sn atom, as our fit to measured intermetallics also finds, with a wide scatter. That changes its energy above the hull only where elemental Sn is a competing phase.", "r²SCAN can give a metal moments that are too large, or that the real one lacks, and can choose the wrong order."], "caution": "The crystal's structure or ground state is in some doubt; see the notes after the results.", "structure": {"origin_choice": 2, "cell": {"a": 4.237, "c": 6.196}, "sites": [["Mg", "2c", 0.25, 0.25, 0.2798], ["Co", "2a", 0.75, 0.25, 0], ["Sn", "2c", 0.25, 0.25, 0.7608]], "relaxed_in": "r²SCAN", "starting_structure": "a calculated one from the Alexandria database"}, "values": {"anisotropy_constant_MJ_per_m3": 0.46, "anisotropy_energy_meV_per_magnetic_atom": 0.16, "easy_axis": "[1 −1 0]", "hard_axis": "c", "direction_is_clear_of_the_k_point_error": true, "orbital_moments_μB": {"spins along [1 −1 0]": {"Co": 0.087}, "spins along [110]": {"Co": 0.065}}}, "ground_state": {"method": "r²SCAN", "program": "dft", "energy_above_hull_meV_per_atom": 85, "magnetic_order": "antiferromagnetic"}, "notes_on_the_results": {"notes": ["Spin–orbit coupling is added to the collinear state by second variation. In r²SCAN the spin moments within atomic spheres are Co ±1.18 μB.", "The easiest direction is [1 −1 0]. Spins along [110] cost 0.161 meV per magnetic atom more, and along c, the hardest, 0.300. The barrier between the first two is K = 0.46 MJ/m³, to within about 0.02 from the k-points and how they are summed. The order has less symmetry than the crystal, and these directions are for one of its domains.", "In meV per magnetic atom, the energy along [110] less that along [1 −1 0] is made of +0.162 from spin–orbit coupling in second variation with smearing, −0.012 from removing the smearing and +0.011 from the dipolar fields between the atoms (without a sample's shape). Half the change in each element's spin–orbit energy is Mg +0.002, Co +0.162, Sn −0.015. That splits what two elements cause together equally between them, and would add up to the first part if second order were exact.", "Orbital moments are means over a site's atoms, projected on orthogonalised (Löwdin) atomic orbitals, in second variation, and positive where parallel to the atom's spin.", "The dipolar part is summed over the spin density of the run without spin–orbit coupling. It leaves out each atom's field on itself, taking an atom to be all the points that lie nearest to it. With touching spheres as the atoms, it would be +0.010 meV per magnetic atom, in place of +0.011.", "In its projected form, r²SCAN sees the spin density only along the direction that is being tested, so a tilt of the spins away from that direction has no exchange field.", "The finest k-mesh has 1,944 points. The directions' energies are summed on it by tetrahedra, which have no smearing but converge more slowly with the k-mesh. The density, the spin and orbital moments and the elements' shares have a Gaussian smearing of 0.1 eV. The PAW data and the cutoff, of 561 eV, are the defaults of the DFT code.", "The remaining notes are on the crystal's structure and ground state.", "In its magnetic order, a distortion strains the crystal by up to 1.0%, which is averaged out in the structure that is given."]}, "run_times": {"this_property": ["r²SCAN single point (12 atoms, 243 k-points, spin-polarised): 17 s on 8 vCPUs (Intel Xeon).", "NumPy and SciPy, dipolar sum over the spin density: 3 s on 8 vCPUs (Intel Xeon).", "r²SCAN single point with force-theorem magnetic anisotropy, continued from the converged state (12 atoms, 243 k-points, 1,944-point k-mesh for the non-self-consistent bands, spin-polarised): 3.2 min on 8 vCPUs (Intel Xeon).", "Together these used 28 vCPU-minutes."]}}